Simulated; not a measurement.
{"formula": "BaSnO3", "space_group": "Pm-3m", "property": "the thermal expansion, the Grüneisen parameter, and the volume and bulk modulus when warm", "method": {"name": "quasi-harmonic phonons, starting from the crystal as relaxed in r²SCAN", "program": "The DFT code; the learned potential PET-OMAD; the learned potential PET-MAD; the learned potential PET-OMat", "settings": {"functional": "r2SCAN", "axes": false}, "run_in": "r²SCAN", "by_quantity": ["bulk modulus: r²SCAN, Reuss's bound at 300 K", "Grüneisen parameter, linear thermal expansion: r²SCAN, quasi-harmonic to first order, at 300 K", "heat capacity: r²SCAN, quasi-harmonic to first order, at constant pressure, with the electrons' part, if any, at 300 K", "mean linear thermal expansion: r²SCAN, quasi-harmonic to first order"], "in_general": "Phonons at a few wavevectors are calculated with the crystal pulled and pushed, after relaxing it in the chosen functional. Grüneisen's relation gives the expansion, at the volume of 0 K. Further anharmonicity and magnetic disorder are left out. For 50 simple crystals at 300 K, PBEsol and r²SCAN were typically 5–10% off measurement, and one time in ten a quarter off (Adachi, 2009; Corruccini and Gniewek, 1961; others). The DFT code gives the forces and stresses. Our own scripts take the compliance and the phonons by finite differences, and sum over the modes. Learned potentials, on structures that they relaxed, usually guide the choice of wavevectors and swelling.", "caveats": ["Learned potentials only chose its wavevectors and screened its stability.", "Here the full approximation takes each frequency as a straight line in the strain. In our test on seven cubic crystals, a fifth to a third of its rise over the first-order value came from that simplification.", "This first-order formula was chosen here over the full quasi-harmonic one because it matched measured expansions better, and this crystal may have been among those compared."]}, "caution": "Some of these results are doubtful; see the notes after them.", "structure": {"cell": {"a": 4.131}, "sites": [["Ba", "1a", 0, 0, 0], ["Sn", "1b", 0.5, 0.5, 0.5], ["O", "3c", 0, 0.5, 0.5]], "relaxed_in": "r²SCAN", "starting_structure": "a measured one from the Crystallography Open Database"}, "values": {"mean_linear_thermal_expansion_at_300_K_by_r²SCAN_in_10⁻⁶/K": 9.0, "mean_linear_thermal_expansion_from_300_to_1000_K_by_r²SCAN_in_10⁻⁶/K": 10.3, "mean_Grüneisen_parameter_at_300_K_by_r²SCAN": 1.72, "thermal_pressure_coefficient_at_300_K_by_r²SCAN_in_MPa/K": 4.16, "Reuss_bulk_modulus_at_300_K_by_r²SCAN_in_GPa": "150.8 (and 158.5 at 0 K without vibrations)", "heat_capacity_at_constant_pressure_at_300_K_by_r²SCAN_in_J/(K·mol_of_atoms)": 21.0, "volume_at_300_K_with_vibrations_by_r²SCAN_in_Å³_per_atom": "14.27 (and 14.10 without them)", "mean_linear_thermal_expansion_at_300_K_in_the_full_quasi-harmonic_approximation_by_r²SCAN_in_10⁻⁶/K": 9.5, "share_of_the_positive_part_of_the_expansion_at_300_K_that_modes_with_a_negative_Grüneisen_parameter_cancel_by_r²SCAN_in_%": 0}, "notes_on_the_results": {"notes": ["Thermal expansion, quasi-harmonic to first order, in the DFT code with r²SCAN. The phonons are frozen waves at one special wavevector, in a supercell of 20 atoms, with the crystal pulled and pushed by up to 0.8%. The wavevectors were chosen by the learned potentials PET-MAD and PET-OMat, which give 8.9 and 11.5 × 10⁻⁶/K for the mean coefficient, on structures that the potentials relaxed and DFT didn't. In our tests such a set typically missed a denser one's mean coefficient by 1%, and one time in ten by 4%.", "At 300 K the mean linear coefficient is 9.0 × 10⁻⁶/K. The mean coefficient is 4.9 at 100 K, 7.6 at 200 K, 9.7 at 400 K, 10.1 at 500 K, 10.5 at 700 K, 10.7 at 1000 K and 10.8 at 1300 K, and averages 10.3 from 300 to 1000 K. The modes and the stiffness are kept as at 0 K, so a real crystal's coefficient usually rises further when hot.", "At 300 K the coefficient is the mean Grüneisen parameter, 1.72, times the heat capacity, 2.43 J/(K cm³), over three times the bulk modulus, 154.0 GPa by Reuss's bound, all at the volume that zero-point motion gives at 0 K. The first two multiply to the thermal pressure coefficient, by which the pressure rises at fixed volume: 4.16 MPa/K. The full quasi-harmonic approximation, which lets the crystal soften as it swells, gives 9.5 × 10⁻⁶/K, and in insulators tends to overshoot. Here the full approximation takes each frequency as a straight line in the strain. In our test on seven cubic crystals, a fifth to a third of its rise over the first-order value came from that simplification.", "The lowest third of the modes, at 123 cm⁻¹ on average and with 57% of their kinetic energy on Ba, have a Grüneisen parameter of 2.25, and add 4.6 × 10⁻⁶/K to the mean coefficient. For the middle third (235 cm⁻¹, 59% on O) those are 1.15 and 2.2, and for the highest (507 cm⁻¹, 95% on O) 1.70 and 2.2. In our test, a finer set of wavevectors typically moved such a parameter by under 0.1, but by up to 0.4, and a frequency by up to 6%. No mode at these wavevectors has a negative Grüneisen parameter.", "Zero-point motion changes the static crystal's volume by +0.69%, and warming to 300 K by a further +0.51%, which makes 14.27 Å³ per atom. That takes the bulk modulus from the static crystal's 158.5 GPa to 150.8. The heat capacity at 300 K is 20.7 J/(K·mol of atoms) at constant volume, and 21.0 at constant pressure.", "The calculated modes' frequencies follow, in cm⁻¹ at the volume of 0 K, with each one's Grüneisen parameter under an even pressure in brackets. At q = (1/4, 1/4, 1/4): 2 × 94 (2.18), 107 (2.25), 2 × 160 (2.31), 175 (1.12), 205 (1.51), 2 × 245 (1.08), 2 × 306 (0.97), 393 (0.91), 2 × 552 (2.72), 732 (1.79). Here q is in the reciprocal axes of the conventional cell.", "In DFT the crystal is stable at the wavevectors that were calculated, near the volume that zero-point motion gives it, and hasn't been tested elsewhere. It is stable throughout the zone in the learned potentials PET-OMAD, PET-MAD and PET-OMat, on structures that the potentials relaxed and DFT didn't. Left out are defects, melting and other changes of phase, and any anharmonicity beyond the modes' shift with strain."], "on_the_method": {"caveats": ["The wavevectors were chosen by the learned potentials PET-MAD and PET-OMat, which give 8.9 and 11.5 × 10⁻⁶/K for the mean coefficient, on structures that the potentials relaxed and DFT didn't. In our tests such a set typically missed a denser one's mean coefficient by 1%, and one time in ten by 4%.", "For the middle third (235 cm⁻¹, 59% on O) those are 1.15 and 2.2, and for the highest (507 cm⁻¹, 95% on O) 1.70 and 2.2. In our test, a finer set of wavevectors typically moved such a parameter by under 0.1, but by up to 0.4, and a frequency by up to 6%."]}}, "run_times": {"this_calculation": ["The learned potential PET-OMAD, relaxation, and quasi-harmonic phonons in supercells (5-atom unit cell): 29 s on 4 vCPUs (AMD EPYC).", "The learned potential PET-MAD, relaxation, and quasi-harmonic phonons in supercells (5-atom unit cell): 50 s on 4 vCPUs (AMD EPYC).", "The learned potential PET-OMat, relaxation, and quasi-harmonic phonons in supercells (5-atom unit cell): 30 s on 4 vCPUs (AMD EPYC).", "r²SCAN single point, 6 runs (5 atoms, 500 k-points): 4 to 13 s each on 4 vCPUs (Intel Xeon), summing to 46 s.", "r²SCAN single point, 4 runs (20 atoms, 96 k-points): 15 to 21 s each on 16 vCPUs (Intel Xeon), summing to 72 s.", "Together these used 30 vCPU-minutes."]}}